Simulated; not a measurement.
{"molecule": "WPhCl5", "what": "How pentachloro(phenyl)tungsten ionises, takes up an electron and breaks into ions, in the gas", "formula": "C6H5Cl5W", "ligands": {"Ph": "phenyl"}, "about": "Each species is calculated as one molecule in vacuum, in its lowest form found. Molecules are chosen to fill series, and some have never been made.", "series": ["The ions of WCl5X, in the gas", "Ions by the loss of X from WCl5X, in the gas", "Ions by the loss of Cl from WCl5X, in the gas"], "method": {"program": "PySCF 2.15.1, with density fitting. Our own code converges most of its orbitals, by direct minimisation, moves the atoms, and does some of its sums in a faster order.", "structures": "Relaxed in ωB97X-D3(BJ) and def2-TZVP (def2-SVP on C and H past 12 atoms), with core potentials beyond Kr, and with diffuse s and p functions for an anion. Differences of its forces gave the harmonic vibrations. Hirshfeld's charges and spins rest on spherical, spin-restricted Hartree–Fock atoms in their ground configurations, with fractional fillings.", "search": "A neutral's shapes, conformers and spins were searched with the learned potential OrbMol-v2, and then with DFT. Each ion was relaxed in its likely spins, first in def2-SVP, from the neutral's structure, from forms that the potential proposed and, with up to 8 atoms, from stretched and bent ones. It's the lowest form that any start reached, even if its bonds changed. Other isomers weren't searched for, and may lie lower.", "energies": "Differences of single points on those structures, with all electrons and scalar relativity (X2C), in x2c-TZVPPall with diffuse s, p and d functions (on H, x2c-TZVPall with a diffuse s). Each electronic state is the lowest found in ωB97X-D3(BJ), and the other methods start from it. Open shells are unrestricted, and so is a singlet where that was found to lower it. The main method is ωB97M-V, whose VV10 term is added after convergence, and B2GP-PLYP is a double hybrid. Each species has the spin that is lowest in ωB97M-V, unless all three other functionals put another lower. PBE0, and r²SCAN more so, tend to spread a hole or an extra electron too widely, which makes such ions too stable. An anion counts only if it holds its electron, in ωB97M-V and at its own structure, since the energy of one that doesn't depends on the basis.", "shared_terms": "Every method's value includes the same spin–orbit shift, from two-component X2C with Boettger's screening, in a split-valence basis, with 30% exact and 70% non-collinear Slater exchange, whose spin part is scaled where a transition metal's spin would otherwise change. In tests that scaling itself lowered a state by up to 0.14 eV (2% of an ionisation energy), and which states had it isn't recorded. The shift can also miss much of a degenerate level's lowering, which matters most in small radicals of heavy metals. Adiabatic values and thresholds are for 0 K, with the same unscaled zero-point energies. Vertical ones have none. An affinity is positive where the anion lies below the neutral.", "neutrals_whose_search_was_refined_in_PBE0-D3(BJ)_in_dft": ["WPhCl5", "WCl5", "Ph"]}, "checks_against_measurements": ["On 24 measured vertical ionisation energies of transition metals' compounds (d⁰ and d¹⁰ halides and oxides, metallocenes and two carbonyls), ωB97M-V is off by a mean of 0.22 eV (2.3%), which passes the limit of 5% that was set beforehand, as do its trends. It had no case like this one, so this counts as unchecked.", "On 23 measured adiabatic ionisation energies of transition metals' compounds (small oxides, carbonyls, Cp compounds and three monofluorides), ωB97M-V is off by a mean of 0.22 eV (2.9%), which passes the limit of 5% that was set beforehand, as do its trends. It had no case like this one, so this counts as unchecked.", "On 36 measured adiabatic electron affinities of transition metals' compounds (mostly oxides and carbonyls, with only two halides), ωB97M-V is off by a mean of 0.20 eV (9.8%), which passes the limit of 12% that was set beforehand, as do its trends. It had no case like this one, so this counts as unchecked.", "On 14 measured vertical detachment energies (two thirds of them of metal halides' closed-shell anions), ωB97M-V is off by a mean of 0.13 eV (2.7%), but that is too few to judge. It gave no value for 1 more. Its mean signed error is -2.0%, and its largest is 0.22 eV. Its differences between related molecules are 17% off, and 5 of the 5 that are clearly not zero have the right sign. The other methods' mean errors are PBE0-D3(BJ) 11.1% on 14, r²SCAN-D4 15.0% on 14, B2GP-PLYP-D3(BJ) 5.4% on 14, CCSD(T) 1.2% on 14.", "On 16 measured thresholds of dissociative ionisation (of halomethanes, three hydrides and three carbonyls), ωB97M-V is off by a mean of 0.25 eV (2.1%), which passes the limit of 3% that was set beforehand, as do its trends. It had no case like this one, so this counts as unchecked.", "Vertical affinities and the other thresholds have no check of their own."], "check_of_the_search": "120 of these molecules, of up to 25 atoms, were drawn at random and calculated again from other starts, with twice the search. Of 63 main-group ones, 59 kept their ionisation energies and adiabatic affinity within 0.05 eV (about 0.5% of an ionisation energy), and in 1 a value changed by over 0.2 eV or only one search found the ion. Of 57 with a transition metal, 54 kept their ionisation energies and adiabatic affinity within 0.05 eV (about 0.5% of an ionisation energy), and in none a value changed by over 0.2 eV or only one search found the ion.", "check_in_a_second_code": "Psi4 1.11 repeated ωB97M-V's single points for 56 small molecules drawn at random, from its own first guess and with no search for the electronic state. Of 99 adiabatic ionisation energies and affinities, 88 agree within 0.02 eV (about 0.2% of an ionisation energy, or 1% of an affinity), and 9 differ by over 0.1 eV. In 8 of those Psi4's total energies are the higher, as they would be if it stopped in a higher state. The median difference is 0.3 meV. ", "doubts": ["Some of these results are doubtful; see the notes after them."], "ionisation": {"vertical_ionisation_energy": {"eV": {"ωB97M-V": 9.09, "PBE0-D3(BJ)": 8.99, "r²SCAN-D4": 8.88, "B2GP-PLYP-D3(BJ)": 9.14}, "agreement": "They agree on its sign, and span 0.26 eV (3% of ωB97M-V's).", "of_which_eV": {"spin–orbit": 0.0}}, "adiabatic_ionisation_energy": {"eV": {"ωB97M-V": 8.65, "PBE0-D3(BJ)": 8.53, "r²SCAN-D4": 8.48, "B2GP-PLYP-D3(BJ)": 8.73}, "agreement": "They agree on its sign, and span 0.25 eV (3% of ωB97M-V's).", "of_which_eV": {"zero-point": -0.02, "spin–orbit": 0.01}}, "the_ion's_relaxation_from_the_neutral's_structure_in_ωB97M-V_eV": -0.43, "the_orbital_that_is_emptied_in_ωB97M-V": {"percent_on": {"C 2p": 83, "Cl 3p": 12}, "rms_radius_Å": 2.2, "without_that_electron_it_is_a": "doublet"}}, "attachment": {"vertical_electron_affinity": {"eV": {"ωB97M-V": 3.97, "PBE0-D3(BJ)": 3.62, "r²SCAN-D4": 3.36, "B2GP-PLYP-D3(BJ)": 3.48}, "agreement": "They agree on its sign, and span 0.61 eV (15% of ωB97M-V's).", "of_which_eV": {"spin–orbit": 0.11}}, "adiabatic_electron_affinity": {"eV": {"ωB97M-V": 4.24, "PBE0-D3(BJ)": 3.86, "r²SCAN-D4": 3.65, "B2GP-PLYP-D3(BJ)": 3.75}, "agreement": "They agree on its sign, and span 0.59 eV (14% of ωB97M-V's).", "of_which_eV": {"zero-point": 0.03, "spin–orbit": 0.12}}, "anion's_vertical_detachment_energy": {"eV": {"ωB97M-V": 4.41, "PBE0-D3(BJ)": 4.0, "r²SCAN-D4": 3.71, "B2GP-PLYP-D3(BJ)": 3.84}, "agreement": "They agree on its sign, and span 0.70 eV (16% of ωB97M-V's).", "of_which_eV": {"spin–orbit": 0.13}}, "the_ion's_relaxation_from_the_neutral's_structure_in_ωB97M-V_eV": -0.23, "the_extra_electron's_orbital_in_the_relaxed_anion_in_ωB97M-V": {"percent_on": {"W 5d": 67, "Cl 3p": 27}, "rms_radius_Å": 1.8, "without_that_electron_it_is_a": "singlet"}}, "breaking": {"a_threshold_is": "The least energy that an electron has to bring, for two parts at rest in their lowest forms. An ion can appear later than that, since no barrier or rate of breaking is calculated, and attachment happens only at the molecule's resonances, which aren't calculated either. A negative threshold means that the step gives out energy. To break a bond into neutrals or an ion pair, an electron usually has to excite the molecule first, which can take several eV more than the energy given. Only the breaks that are listed were calculated, and another, such as one within a ligand or the loss of H2 or HX, may need less.", "breaks": [{"parts": [{"species": "WCl5", "name": "tungsten pentachloride", "spins": {"WCl5": "doublet", "WCl5⁺": "singlet", "WCl5⁻": "triplet"}, "in_ωB97M-V_eV": {"adiabatic ionisation energy": 8.82, "adiabatic electron affinity": 3.58}}, {"species": "Ph", "name": "phenyl radical", "spins": {"Ph": "doublet", "Ph⁺": "singlet", "Ph⁻": "singlet"}, "in_ωB97M-V_eV": {"adiabatic ionisation energy": 8.08, "adiabatic electron affinity": 1.12}}], "thresholds": [{"bond dissociation energy at 0 K": "WPhCl5 → WCl5 + Ph", "eV": {"ωB97M-V": 1.26, "PBE0-D3(BJ)": 1.45, "r²SCAN-D4": 1.52, "B2GP-PLYP-D3(BJ)": 1.82}, "agreement": "They agree on its sign, and span 0.56 eV (44% of ωB97M-V's).", "of_which_eV": {"zero-point": -0.09, "spin–orbit": -0.08}}, {"dissociative ionisation": "e⁻ + WPhCl5 → WCl5⁺ + Ph + 2 e⁻", "eV": {"ωB97M-V": 10.08, "PBE0-D3(BJ)": 10.0, "r²SCAN-D4": 9.85, "B2GP-PLYP-D3(BJ)": 10.23}, "agreement": "They agree on its sign, and span 0.38 eV (4% of ωB97M-V's).", "of_which_eV": {"zero-point": -0.07, "spin–orbit": 0.04}, "dissociation_energy_of_WPhCl5⁺_into_these_in_ωB97M-V_eV": 1.43}, {"dissociative ionisation": "e⁻ + WPhCl5 → WCl5 + Ph⁺ + 2 e⁻", "eV": {"ωB97M-V": 9.34, "PBE0-D3(BJ)": 9.7, "r²SCAN-D4": 9.76, "B2GP-PLYP-D3(BJ)": 9.99}, "agreement": "They agree on its sign, and span 0.65 eV (7% of ωB97M-V's).", "of_which_eV": {"zero-point": -0.15, "spin–orbit": -0.08}, "dissociation_energy_of_WPhCl5⁺_into_these_in_ωB97M-V_eV": 0.69}, {"dissociative attachment": "e⁻ + WPhCl5 → WCl5⁻ + Ph", "eV": {"ωB97M-V": -2.32, "PBE0-D3(BJ)": -1.84, "r²SCAN-D4": -1.6, "B2GP-PLYP-D3(BJ)": -1.45}, "agreement": "They agree on its sign, and span 0.87 eV (38% of ωB97M-V's).", "of_which_eV": {"zero-point": -0.11, "spin–orbit": -0.01}, "dissociation_energy_of_WPhCl5⁻_into_these_in_ωB97M-V_eV": 1.92}, {"dissociative attachment": "e⁻ + WPhCl5 → WCl5 + Ph⁻", "eV": {"ωB97M-V": 0.14, "PBE0-D3(BJ)": 0.54, "r²SCAN-D4": 0.67, "B2GP-PLYP-D3(BJ)": 0.76}, "agreement": "They agree on its sign, and span 0.62 eV (443% of ωB97M-V's).", "of_which_eV": {"zero-point": -0.16, "spin–orbit": -0.08}, "dissociation_energy_of_WPhCl5⁻_into_these_in_ωB97M-V_eV": 4.37}, {"ion pair": "e⁻ + WPhCl5 → WCl5⁻ + Ph⁺ + e⁻", "eV": {"ωB97M-V": 5.76, "PBE0-D3(BJ)": 6.4, "r²SCAN-D4": 6.64, "B2GP-PLYP-D3(BJ)": 6.72}, "agreement": "They agree on its sign, and span 0.96 eV (17% of ωB97M-V's).", "of_which_eV": {"zero-point": -0.17, "spin–orbit": -0.01}}]}, {"parts": [{"species": "WPhCl4", "name": "tetrachloro(phenyl)tungsten", "spins": {"WPhCl4": "doublet", "WPhCl4⁺": "singlet", "WPhCl4⁻": "triplet"}, "in_ωB97M-V_eV": {"adiabatic ionisation energy": 8.07, "adiabatic electron affinity": 3.21}}, {"species": "Cl", "name": "chlorine atom", "spins": {"Cl": "doublet", "Cl⁺": "triplet", "Cl⁻": "singlet"}, "in_ωB97M-V_eV": {"adiabatic ionisation energy": 12.99, "adiabatic electron affinity": 3.59}}], "thresholds": [{"bond dissociation energy at 0 K": "WPhCl5 → WPhCl4 + Cl", "eV": {"ωB97M-V": 1.61, "PBE0-D3(BJ)": 1.86, "r²SCAN-D4": 2.1, "B2GP-PLYP-D3(BJ)": 2.02}, "agreement": "They agree on its sign, and span 0.49 eV (30% of ωB97M-V's).", "of_which_eV": {"zero-point": -0.04, "spin–orbit": -0.15}}, {"dissociative ionisation": "e⁻ + WPhCl5 → WPhCl4⁺ + Cl + 2 e⁻", "eV": {"ωB97M-V": 9.68, "PBE0-D3(BJ)": 9.63, "r²SCAN-D4": 9.68, "B2GP-PLYP-D3(BJ)": 9.65}, "agreement": "They agree on its sign, and span 0.05 eV (1% of ωB97M-V's).", "of_which_eV": {"zero-point": -0.03, "spin–orbit": -0.07}, "dissociation_energy_of_WPhCl5⁺_into_these_in_ωB97M-V_eV": 1.04}, {"dissociative ionisation": "e⁻ + WPhCl5 → WPhCl4 + Cl⁺ + 2 e⁻", "eV": {"ωB97M-V": 14.6, "PBE0-D3(BJ)": 14.83, "r²SCAN-D4": 15.13, "B2GP-PLYP-D3(BJ)": 14.9}, "agreement": "They agree on its sign, and span 0.53 eV (4% of ωB97M-V's).", "of_which_eV": {"zero-point": -0.04, "spin–orbit": -0.12}, "dissociation_energy_of_WPhCl5⁺_into_these_in_ωB97M-V_eV": 5.95}, {"dissociative attachment": "e⁻ + WPhCl5 → WPhCl4⁻ + Cl", "eV": {"ωB97M-V": -1.6, "PBE0-D3(BJ)": -1.09, "r²SCAN-D4": -0.69, "B2GP-PLYP-D3(BJ)": -0.87}, "agreement": "They agree on its sign, and span 0.91 eV (57% of ωB97M-V's).", "of_which_eV": {"zero-point": -0.07, "spin–orbit": -0.12}, "dissociation_energy_of_WPhCl5⁻_into_these_in_ωB97M-V_eV": 2.64}, {"dissociative attachment": "e⁻ + WPhCl5 → WPhCl4 + Cl⁻", "eV": {"ωB97M-V": -1.98, "PBE0-D3(BJ)": -1.66, "r²SCAN-D4": -1.47, "B2GP-PLYP-D3(BJ)": -1.49}, "agreement": "They agree on its sign, and span 0.51 eV (26% of ωB97M-V's).", "of_which_eV": {"zero-point": -0.04, "spin–orbit": -0.11}, "dissociation_energy_of_WPhCl5⁻_into_these_in_ωB97M-V_eV": 2.26}, {"ion pair": "e⁻ + WPhCl5 → WPhCl4⁺ + Cl⁻ + e⁻", "eV": {"ωB97M-V": 6.1, "PBE0-D3(BJ)": 6.11, "r²SCAN-D4": 6.11, "B2GP-PLYP-D3(BJ)": 6.14}, "agreement": "They agree on its sign, and span 0.04 eV (1% of ωB97M-V's).", "of_which_eV": {"zero-point": -0.03, "spin–orbit": -0.03}}]}], "notes": ["In ωB97M-V the lowest dissociative ionisation here is e⁻ + WPhCl5 → WCl5 + Ph⁺ + 2 e⁻, at 9.34 eV. Another is lower in PBE0-D3(BJ), r²SCAN-D4 and B2GP-PLYP-D3(BJ).", "In ωB97M-V the lowest dissociative attachment here is e⁻ + WPhCl5 → WCl5⁻ + Ph, at -2.32 eV. Another is lower in B2GP-PLYP-D3(BJ)."]}, "structures": [{"species": "WPhCl5", "spin": "singlet", "in_ωB97X-D3(BJ)": {"parts": [{"part": "W", "count": 1, "Hirshfeld_charge_e": 0.58}, {"part": "Ph", "count": 1, "distances_Å": {"W–C": 2.144}, "Hirshfeld_charge_e": -0.08}, {"part": "Cl", "count": 2, "distances_Å": {"W–Cl": 2.286}, "Hirshfeld_charge_e": -0.1}, {"part": "Cl", "count": 2, "distances_Å": {"W–Cl": 2.267}, "Hirshfeld_charge_e": -0.08}, {"part": "Cl", "count": 1, "distances_Å": {"W–Cl": 2.304}, "Hirshfeld_charge_e": -0.13}], "angles_degrees": {"C–W–Cl": [83, 84, 92, 93, 165], "Cl–W–Cl": [86, 87, 89, 95, 98, 174, 175]}, "zero_point_energy_eV": 2.673, "atoms_Å": "W 0.000 0.000 0.000; C 0.178 -2.683 -1.572; C 0.389 -3.493 -2.686; C 0.379 -2.941 -3.968; C 0.157 -1.572 -4.126; C -0.055 -0.763 -3.010; C -0.035 -1.297 -1.707; H 0.185 -3.142 -0.582; H 0.557 -4.565 -2.549; H 0.536 -3.577 -4.843; H 0.140 -1.127 -5.124; H -0.234 0.303 -3.165; Cl -1.686 1.084 -1.100; Cl -1.355 -1.605 0.918; Cl 1.482 1.431 -0.946; Cl 1.803 -1.052 0.882; Cl -0.547 1.273 1.840"}}, {"species": "WPhCl5⁺", "spin": "doublet", "⟨S²⟩_in_ωB97M-V": 0.77, "starts_relaxed": {"by the learned potential": 20, "by DFT": 3}, "in_ωB97X-D3(BJ)": {"parts": [{"part": "W", "count": 1, "Hirshfeld_charge_e": 0.59, "Hirshfeld_spin": 0.03}, {"part": "Ph", "count": 1, "distances_Å": {"W–C": 2.203}, "Hirshfeld_charge_e": 0.43, "Hirshfeld_spin": 0.73}, {"part": "Cl", "count": 4, "distances_Å": {"W–Cl": 2.237}, "Hirshfeld_charge_e": -0.01, "Hirshfeld_spin": 0.01}, {"part": "Cl", "count": 1, "distances_Å": {"W–Cl": 2.341}, "Hirshfeld_charge_e": 0.01, "Hirshfeld_spin": 0.23}], "angles_degrees": {"C–W–Cl": [65, 89, 92, 152], "Cl–W–Cl": [87, 88, 90, 93, 119, 154, 174]}, "zero_point_energy_eV": 2.655, "atoms_Å": "W 0.000 0.000 0.000; C -3.067 0.781 -0.389; C -4.261 0.782 -1.075; C -4.584 -0.294 -1.930; C -3.700 -1.385 -2.074; C -2.503 -1.398 -1.392; C -2.098 -0.256 -0.619; H -2.842 1.595 0.301; H -4.966 1.606 -0.941; H -5.545 -0.302 -2.452; H -3.973 -2.230 -2.711; H -1.844 -2.261 -1.479; Cl 0.428 0.986 -1.961; Cl -0.424 2.046 0.826; Cl 0.593 -1.942 -0.961; Cl 1.668 -0.235 1.477; Cl -1.376 -1.059 1.569"}}, {"species": "WPhCl5⁻", "spin": "doublet", "⟨S²⟩_in_ωB97M-V": 0.75, "starts_relaxed": {"by the learned potential": 20, "by DFT": 2}, "in_ωB97X-D3(BJ)": {"parts": [{"part": "W", "count": 1, "Hirshfeld_charge_e": 0.48, "Hirshfeld_spin": 0.78}, {"part": "Ph", "count": 1, "distances_Å": {"W–C": 2.182}, "Hirshfeld_charge_e": -0.4, "Hirshfeld_spin": 0.04}, {"part": "Cl", "count": 2, "distances_Å": {"W–Cl": 2.341}, "Hirshfeld_charge_e": -0.23, "Hirshfeld_spin": 0.07}, {"part": "Cl", "count": 2, "distances_Å": {"W–Cl": 2.297}, "Hirshfeld_charge_e": -0.15, "Hirshfeld_spin": -0.01}, {"part": "Cl", "count": 1, "distances_Å": {"W–Cl": 2.389}, "Hirshfeld_charge_e": -0.31, "Hirshfeld_spin": 0.05}], "angles_degrees": {"C–W–Cl": [86, 91, 180], "Cl–W–Cl": [89, 90, 94, 172, 179]}, "zero_point_energy_eV": 2.64, "atoms_Å": "W 0.000 0.000 0.000; C 0.836 -2.285 -2.010; C 1.177 -2.880 -3.229; C 1.225 -2.114 -4.396; C 0.922 -0.752 -4.325; C 0.578 -0.171 -3.101; C 0.527 -0.916 -1.909; H 0.809 -2.908 -1.112; H 1.411 -3.950 -3.264; H 1.496 -2.574 -5.352; H 0.953 -0.135 -5.230; H 0.346 0.897 -3.074; Cl 1.474 -1.433 1.120; Cl 1.729 1.455 -0.413; Cl -1.652 -1.590 0.125; Cl -1.489 1.450 -1.077; Cl -0.563 1.011 2.089"}}], "notes_on_the_results": {"doubts": ["ωB97M-V lies 0.64 eV outside the other functionals' range for e⁻ + WPhCl5 → WCl5⁻ + Ph⁺ + e⁻ (and over 0.3 eV for the vertical electron affinity, the adiabatic electron affinity, the anion's vertical detachment energy and 5 more thresholds), so the main value is unsure. In smaller compounds of transition metals where it did so, CCSD(T) usually lay towards the others."]}, "run_times": ["ωB97X-D3(BJ) relaxations of a neutral species, with its vibrations, and its single points in four functionals and with spin–orbit coupling, and its ions at that structure, its Hartree–Fock orbitals and its dipole in small fields, in PySCF, 2 runs (16 to 17 atoms): 2,141 to 2,764 s each on 16 vCPUs (AMD EPYC).", "search over the ions' shapes, conformers and spins, with the learned potential OrbMol-v2, 4 runs (6 to 17 atoms): 30 to 145 s each on 4 vCPUs (AMD EPYC).", "ωB97X-D3(BJ) relaxations of a cation, with its vibrations, and its single points in four functionals and with spin–orbit coupling, in PySCF, 2 runs (16 to 17 atoms): 3,010 to 3,416 s each on 16 vCPUs (AMD EPYC, Intel Xeon).", "ωB97X-D3(BJ) relaxations of an anion, with its vibrations, and its single points in four functionals and with spin–orbit coupling, in PySCF, 2 runs (16 to 17 atoms): 2,903 to 4,055 s each on 16 vCPUs (AMD EPYC).", "ωB97X-D3(BJ) relaxations of a neutral species, with its vibrations, and its single points in four functionals and with spin–orbit coupling, and its ions at that structure, its Hartree–Fock orbitals and its dipole in small fields, in PySCF (6 atoms): 1,777 s on 8 vCPUs (AMD EPYC).", "ωB97X-D3(BJ) relaxations of a cation, with its vibrations, and its single points in four functionals and with spin–orbit coupling, in PySCF (6 atoms): 1,019 s on 8 vCPUs (AMD EPYC).", "ωB97X-D3(BJ) relaxations of an anion, with its vibrations, and its single points in four functionals and with spin–orbit coupling, in PySCF (6 atoms): 2,728 s on 8 vCPUs (AMD EPYC).", "ωB97X-D3(BJ) relaxations of a neutral species, with its vibrations, and its single points in four functionals and with spin–orbit coupling, and its ions at that structure, its Hartree–Fock orbitals and its dipole in small fields, in PySCF, 2 runs (1 to 11 atoms): 20 to 1,164 s each on 4 vCPUs (AMD EPYC).", "ωB97X-D3(BJ) relaxations of a cation, with its vibrations, and its single points in four functionals and with spin–orbit coupling, in PySCF, 2 runs (1 to 11 atoms): 14 to 620 s each on 4 vCPUs (AMD EPYC).", "ωB97X-D3(BJ) relaxations of an anion, with its vibrations, and its single points in four functionals and with spin–orbit coupling, in PySCF, 2 runs (1 to 11 atoms): 13 to 691 s each on 4 vCPUs (AMD EPYC, Intel Xeon).", "search over shapes, conformers and spins, with the learned potential OrbMol-v2 (16 atoms): 51 s on 4 vCPUs (AMD EPYC)."]}